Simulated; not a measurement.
{"series": "A molecule parts over two of the surface's atoms (the etchant: HX; the proton's relay: none; the surface: bare In₀.₅Ga₀.₅As(110); the earlier steps: 1 × HX on one In; the atoms to which its halves are drawn: In and As)", "what_changes": "the halogen X", "about": "These values are gathered from the members' own records, and the series may have further members that aren't given here. A pair of members is compared in the methods that have both. The methods disagree on it if two put it in opposite orders, each by more than any stated margin, and it's otherwise too close to tell if one is within that margin. Signs are counted likewise. A percentage is null where the mean size is within the margin. Agreement between methods doesn't show that they're right.", "quantities": [{"quantity": "the adsorption energy, in eV", "methods_and_checks": ["Plane-wave PAW DFT on slabs in VASP 6.6.1, with no zero-point terms. A learned potential proposed the structures, r²SCAN+rVV10 converged them, and any other method is a single point on those. This sort of step hasn't been checked against measurements. Where 17 saddles from the same search were set against experiments, mostly for small molecules on silicon and metals, r²SCAN+rVV10's energy from the gas was off by 0.38 eV on average (70% of their mean size), and too low in 16. These checks, and any counts of repeated searches, are from calculations in our DFT code, another code. The quickest 26 of 28 steps that were searched afresh in both codes had the same sort of outcome, though in one a search found only a part of the path. Their r²SCAN+rVV10 barriers and other energies differed by a mean 0.018 eV (under 2%), and by at most 0.05 eV but for two reaction energies (0.13 and 0.28 eV), whose searches probably found different products. The other 2 weren't compared. RPBE has no dispersion term, so can put a state that dispersion binds, as it does a large adsorbed molecule, far too high. The methods' agreement is therefore also counted without it."], "members": [{"member": "F", "note": "Its own record lists a doubt. Its path starts after some of the surface's atoms have changed their bonds, whose barrier wasn't calculated.", "r²SCAN+rVV10": -1.26, "HSE06-D3(BJ)": -1.13, "rev-vdW-DF2": -1.11, "RPBE": -0.71}, {"member": "Cl", "note": "Its own record lists a doubt. Its path starts after some of the surface's atoms have changed their bonds, whose barrier wasn't calculated.", "r²SCAN+rVV10": -0.66, "HSE06-D3(BJ)": -0.67, "rev-vdW-DF2": -0.58, "RPBE": -0.09}, {"member": "Br", "note": "Its own record lists a doubt. Its path starts after some of the surface's atoms have changed their bonds, whose barrier wasn't calculated.", "r²SCAN+rVV10": -0.77, "HSE06-D3(BJ)": -0.8, "rev-vdW-DF2": -0.71, "RPBE": -0.18}], "agreement": {"margin": 0.03, "all methods but RPBE": {"on_each_member's_sign": {"agree": 3, "disagree": 0}, "on_each_pair's_order": {"agree": 3, "disagree": 0}}, "all methods": {"on_each_member's_sign": {"agree": 3, "disagree": 0}, "on_each_pair's_order": {"agree": 3, "disagree": 0}}, "HSE06-D3(BJ) against r²SCAN+rVV10": {"on_each_member's_sign": {"agree": 3, "disagree": 0}, "on_each_pair's_order": {"agree": 3, "disagree": 0}, "mean_difference": 0.03, "mean_absolute_difference_as_percent_of_the_mean_size": 6.3, "mean_absolute_difference_in_changes_between_members_as_percent_of_their_mean_size": 26.7}, "rev-vdW-DF2 against r²SCAN+rVV10": {"on_each_member's_sign": {"agree": 3, "disagree": 0}, "on_each_pair's_order": {"agree": 3, "disagree": 0}, "mean_difference": 0.0967, "mean_absolute_difference_as_percent_of_the_mean_size": 10.8, "mean_absolute_difference_in_changes_between_members_as_percent_of_their_mean_size": 15.0}, "RPBE against r²SCAN+rVV10": {"on_each_member's_sign": {"agree": 3, "disagree": 0}, "on_each_pair's_order": {"agree": 3, "disagree": 0}, "mean_difference": 0.57, "mean_absolute_difference_as_percent_of_the_mean_size": 63.6, "mean_absolute_difference_in_changes_between_members_as_percent_of_their_mean_size": 6.7}}}]}